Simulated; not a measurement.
{"formula": "Rb2SeBr4Cl2", "space_group": "I4/mmm", "property": "effective masses", "method": {"name": "r²SCAN+rVV10 without spin–orbit coupling or phonons, as the bare bands' conductivity masses, averaged over each edge's carriers at 300 K", "program": "The DFT code and BoltzTraP2 26.3.1", "known_error": "In our tests against HSE06 with spin–orbit coupling, r²SCAN's mean masses were 8% off for the electrons of 12 semiconductors and 13% off for the holes of nine, which were mostly too light."}, "notes": ["A carrier's mass is the harmonic mean over directions.", "The distance to the next band is the least at one k-point, among the states within 0.1 eV of the edge.", "Values are capped at 50 mₑ. A heavier mass is only rough, and the interpolation's noise can make it far too light.", "Coordinates of k are in the reciprocal axes of the conventional cell.", "The remaining notes are on the crystal's structure and ground state.", "The gap of a halide in r²SCAN+rVV10 is typically 25 to 35% too narrow, by our tests."], "caution": "Some of these results are doubtful; see the notes after them.", "values": {"electron_mass_mₑ": 0.42, "electron_masses_by_direction_mₑ": {"in the ab plane": 0.37, "along c": 0.63}, "electron_density_of_states_mass_mₑ": 1.1, "effective_density_of_conduction_states_at_300_K_per_cm3": 2.8e+19, "conduction_bottom_at": "zone-boundary point k = (0.5, 0, 0.5)", "distance_to_the_next_conduction_band_eV": 1.15, "hole_mass_mₑ": 1.2, "hole_masses_by_direction_mₑ": {"in the ab plane": 0.83, "along c": "over 50"}, "hole_density_of_states_mass_mₑ": 2.9, "effective_density_of_valence_states_at_300_K_per_cm3": 1.2e+20, "valence_top_at": "Γ", "distance_to_the_next_valence_band_eV": 0.21}, "structure": {"cell": {"a": 7.32, "c": 10.201}, "sites": [["Rb", "4d", 0, 0.5, 0.25], ["Se", "2a", 0, 0, 0], ["Br", "8h", 0.2489, 0.2489, 0], ["Cl", "4e", 0, 0, 0.2369]], "relaxed_in": "r²SCAN+rVV10", "starting_structure": "a calculated one from the Alexandria database"}, "ground_state": {"method": "r²SCAN+rVV10", "program": "dft", "energy_above_hull_meV_per_atom": 4, "magnetic_order": "none"}, "notes_on_the_results": {"notes": ["Holes, whose edge lies at Γ: 0.83 mₑ in the ab plane and 61 along c, with a harmonic mean of 1.23. Their density-of-states mass, with all bands and valleys, is 2.85 mₑ. At the edge's own wavevector, the next band lies 0.35 eV lower. Among the states within 0.1 eV of the edge, that vertical distance falls to about 0.21 eV.", "HSE06 puts the valence top at zone-boundary point k = (0.5, 0.5, 0.5), so the holes' masses may differ from these."]}, "run_times": {"this_property": ["r²SCAN+rVV10 single point with band energies (9 atoms, 75 k-points, bands at 27 k-points): 12 s on 4 vCPUs (Intel Xeon).", "r²SCAN+rVV10 single point with band energies, 5 runs (9 atoms, 75 k-points): from 13 s (bands at 155 k-points) to 19 s (bands at 320 k-points) on 16 vCPUs (Intel Xeon), summing to 75 s.", "BoltzTraP2, band interpolation and Boltzmann transport (9 atoms, 4 bands, 553 irreducible k-points): 13 s on 4 vCPUs (AMD EPYC).", "Together these used 22 vCPU-minutes."]}}